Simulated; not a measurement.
{"formula": "La2Ru2Ga3", "space_group": "P-1", "property": "surface energy and work function", "of": {"face": "(0 1 1)", "termination": "LaGa, with Ru at 0.22 Å beneath it as cut"}, "method": {"name": "r²SCAN on a slab", "program": "dft", "known_error": "In our r²SCAN tests, work functions were 0.2 eV too low on average and up to 0.7 (37 faces of 16 crystals), and five elements' mean surface energies within 21% of measurement; compounds' are untested."}, "notes": ["The surface stress is rough: in our test on one face of a metal, it went from 0.8 to 1.9 N/m with the mesh and the thickness.", "The cut breaks 13.0 La–Ga (3.14 to 3.33 Å), 13.0 La–Ru (2.92 to 3.31 Å), 6.5 Ga–Ga (2.69 to 2.98 Å), 6.5 Ru–Ga (2.72 Å) and 3.2 La–La (3.77 Å) bonds per nm², for the two new faces together.", "The slab is bare and stoichiometric. A learned potential (PET-OMat) chose its cut and starting positions, from which r²SCAN relaxed it. A reconstruction may have been missed, and no other thickness was tried."], "values": {"surface_energy_J_per_m2": 1.17, "work_function_eV": 3.24, "tensile_surface_stress_averaged_over_directions_N_per_m": 0.2, "outer_atoms_move_out_from_slab_middle_A": {"La": -0.06, "Ga": 0.02}}, "structure": {"cell": {"a": 4.103, "b": 5.433, "c": 7.297, "alpha": 70.64, "beta": 75.35, "gamma": 70.74}, "sites": [["La", "2i", 0.3825, 0.5262, 0.7592], ["Ru", "2i", 0.3975, 0.0326, 0.2073], ["Ga", "1a", 0, 0, 0], ["Ga", "2i", 0.1333, 0.1508, 0.5591]], "relaxed_in": "r²SCAN", "starting_structure": "a calculated one from the Alexandria database", "slab": {"atoms": 21, "thickness_A": 13.9, "surface_cell": {"a": 4.1, "b": 7.52, "gamma": 90.4}}}, "ground_state": {"method": "r²SCAN", "program": "dft", "energy_above_hull_meV_per_atom": 50, "magnetic_order": "none"}, "run_times": {"this_property": ["The learned potential PET-OMat, first guess at the structure, which DFT may not use (7 atoms): 11 s on 4 vCPUs (AMD EPYC).", "The learned potential PET-OMat, screening and relaxations of candidate slabs, 3 runs (at most 112 atoms): from 31 s (1 face) to 3.1 min (15 faces) on 16 vCPUs, summing to 4.7 min.", "r²SCAN relaxation in a fixed cell, 4 runs (cell with vacuum): from 30 s (14 atoms, 63 k-points, 6 steps) to 70 s (28 atoms, 35 k-points, 7 steps) on 16 vCPUs (AMD EPYC), summing to 3.7 min.", "r²SCAN single point, 8 runs: from 24 s (7 atoms, 1,400 k-points) to 61 s (28 atoms, 70 k-points, cell with vacuum) on 16 vCPUs, summing to 5.8 min.", "Together these used 3.8 vCPU-hours.", "These runs were for 4 cuts of its faces together."]}}